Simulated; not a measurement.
{"formula": "MgGaAlTe4", "space_group": "I-4", "property": "refractive index and optical absorption", "method": {"name": "r²SCAN+rVV10 by independent particles, moved to HSE06's gap, without excitons, local fields, phonons or spin–orbit coupling", "program": "dft", "known_error": "In our tests on 54 crystals with direct gaps over 1.2 eV, it missed the refractive index measured below the gap by 3% on average, while Abbe numbers were about a quarter too high, and absorption near the edge was often only half the measured."}, "notes": ["If p, d or f levels of Te form a band edge, spin–orbit coupling mixes them, which can brighten a weak or forbidden transition, though not one that parity forbids.", "The onsets share the error of HSE06's gap. In our tests on 150 semiconductors to which it gave 1 to 4 eV, HSE06 missed the measured gap by 0.3 eV on average, and was up to about 1 eV too narrow in ionic ones.", "Coordinates of k are in the reciprocal axes of the conventional cell.", "The remaining notes are on the crystal's structure and ground state.", "The gap in r²SCAN+rVV10 is typically 20 to 30% too narrow, by our tests.", "With spin–orbit coupling a gap in r²SCAN+rVV10 is usually too narrow, so it needn't be nearer the real one than the gap without."], "caution": "Some of these results are doubtful; see the notes after them.", "values": {"refractive_index_at_long_wavelengths": 2.64, "electronic_permittivity": 6.97, "refractive_index_at_589_nm": 2.91, "refractive_index_at_589_nm_by_polarisation": {"across c": 2.9, "along c": 2.93}, "birefringence_at_long_wavelengths": 0.009, "birefringence_at_589_nm": 0.027, "abbe_number": null, "onset_of_direct_absorption_at_1_per_μm_eV": 2.81, "onset_above_band_gap_eV": 0.56, "onset_of_direct_absorption_at_10_per_μm_eV": 2.93, "direct_absorption_at_589_nm_per_μm": 0, "efficiency_of_an_ideal_solar_cell_0.5_μm_thick_by_direct_absorption_percent": 5.4}, "structure": {"cell": {"a": 6.183, "c": 11.766}, "sites": [["Mg", "2a", 0, 0, 0], ["Ga", "2c", 0, 0.5, 0.25], ["Al", "2b", 0, 0, 0.5], ["Te", "8g", 0.2291, 0.2472, 0.6358]], "relaxed_in": "r²SCAN+rVV10", "starting_structure": "a calculated one from the Open Quantum Materials Database"}, "ground_state": {"method": "r²SCAN+rVV10", "program": "dft", "energy_above_hull_meV_per_atom": 2, "magnetic_order": "none"}, "notes_on_the_results": {"notes": ["Every transition is moved up by 0.48 eV, which makes the least direct gap 2.74 eV, as in HSE06. The band gap in HSE06 is 2.25 eV, and without phonons nothing is absorbed between the two.", "The transition across r²SCAN+rVV10's least direct gap, at the zone-boundary point k = (0.5, 0.5, 0), is weak: its Kane energy 2|p|²/m is 0.10 eV, as a mean over polarisations (0.15 across c and 0.00 along c). The first transition at that point whose mean Kane energy is 1 eV or more lies 0.07 eV higher.", "The polarisations' onsets lie close together: their spread, from where one reaches 1 per μm to where all do, is 0.04 eV.", "Up to 10 eV, the mean ε₂, smoothed by 0.1 eV, has peaks of 6.2 at 3.2 eV and 14 at 5.6 eV.", "The mean index rises by 0.2924 from 656 to 486 nm, for an Abbe number of 6.5, which doesn't count, since the crystal absorbs at or near those wavelengths.", "Sunlight (AM1.5G) offers 9.8 mA/cm² above the band gap of 2.25 eV, of which a film 500 nm thick on a mirror, with no reflection at its front, absorbs 3.1 by direct transitions. With only the radiative loss of a perfect absorber with that gap, a film's efficiency would be 5.4%. With so indirect a gap a real film also absorbs with a phonon's help, as silicon does, and could be far more efficient.", "Spin–orbit coupling, which is left out, narrows the least direct gap by 0.29 eV, and may move the onsets by as much."]}, "run_times": {"this_property": ["HSE06 single point with band energies (7 atoms, 4×4×4 k-mesh, bands at 2 k-points): 26 s on 16 vCPUs (AMD EPYC).", "r²SCAN+rVV10 single point with independent-particle optics, 2 runs (7 atoms, 75 k-points): 29 s (1 k-point for the optics, 15 empty bands) and 1.8 min (40 empty bands, k·p interpolation between the k-points) on 4 vCPUs (AMD EPYC).", "Together these used 16 vCPU-minutes."]}}